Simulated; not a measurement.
{"material": "amorphous Y₅₄Hf₄₆ oxide", "nominal_atomic_percent": {"Hf": 16.85, "O": 63.37, "Y": 19.78}, "how_its_cells_were_made": "The learned potential PET-MAD-S 1.6 cooled 6 melts of about 101 atoms (starting temperature 4400 to 4500 K) at 96 to 300 K/ps, with its pressure corrected to DFT's, to 45% of their starting temperature, and then to 300 K in a few ps. VASP, in r²SCAN+rVV10 without spin, then relaxed each glass's atoms and volume at 0 K. Springs kept the hot anions from pairing. So fast a quench leaves more disorder than a real glass has, and the composition may really crystallise or unmix.", "cell": "Number 4 of 6. One cell's values scatter about the glass's.", "atoms_in_the_cell": {"Hf": 17, "O": 64, "Y": 20}, "structure": {"method": "A learned potential's quench, last relaxed in r²SCAN+rVV10 by our DFT code.", "cubic_cell_side_angstrom": 11.147, "positions_angstrom": {"Hf": [[4.23, 5.66, 9.22], [6.79, 0.72, 3.73], [5.02, 1.05, 0.04], [2.28, 5.58, 3.07], [7.74, 4.1, 4.43], [8.45, 9.24, 8.48], [10.44, 1.22, 2.43], [1.89, 10.71, 10.96], [8.99, 4.05, 0.88], [6.92, 9.68, 1.3], [3.5, 0.2, 5.74], [9.76, 8.14, 0.26], [4.72, 9.73, 9.06], [1.1, 8.02, 9.17], [1.76, 5.14, 6.87], [8.9, 1.35, 6.76], [0.98, 5.11, 10.59]], "O": [[10.32, 0.16, 5.78], [2.22, 6.15, 5.04], [6.27, 4.19, 6.03], [8.75, 5.77, 7.81], [8.38, 7.88, 9.88], [5.93, 0.37, 1.9], [8.62, 10.09, 0.16], [9.89, 8.53, 2.18], [0.49, 2.53, 3.28], [0.61, 6.42, 7.98], [7.07, 7.72, 1.19], [5.2, 10.85, 4.56], [9.16, 6.16, 0.89], [7.14, 4.27, 0.4], [4.02, 3.68, 8.97], [4.55, 1.66, 6.75], [9.26, 11.1, 8.42], [4.26, 9.83, 6.99], [7.24, 9.39, 3.48], [8.62, 0.53, 3.03], [1.75, 8.9, 7.44], [7.63, 0.18, 5.6], [4.99, 8.9, 2.05], [4.32, 2.73, 0.86], [0.97, 0.63, 9.41], [4.97, 7.77, 9.38], [9.35, 2.05, 0.84], [3.8, 6.57, 2.43], [0.63, 6.58, 2.68], [10.41, 8.68, 8.1], [6.28, 1.69, 9.91], [3.67, 0.45, 9.67], [6.17, 5.32, 8.71], [10.3, 4.19, 10.44], [11.13, 10.71, 3.28], [2.25, 9.24, 1.46], [6.29, 2.62, 3.82], [1.74, 4.45, 1.18], [2.77, 9.13, 9.95], [3.48, 6.18, 7.42], [4.93, 5.89, 0.04], [2.48, 6.47, 10.11], [3.14, 0.52, 1.09], [8.41, 5.95, 5.02], [3.22, 1.33, 4.05], [2.43, 3.37, 6.26], [5.53, 10.06, 10.91], [8.1, 8.36, 6.69], [8.2, 2.73, 8.03], [0.1, 9.49, 10.54], [10.49, 8.07, 4.71], [3.48, 3.95, 3.28], [1.34, 4.06, 8.83], [10.72, 2.09, 7.46], [5.45, 7.61, 5.48], [6.56, 9.96, 8.24], [2.69, 9.56, 4.54], [11.08, 4.63, 6.16], [9.11, 4.25, 2.87], [1.85, 0.8, 6.63], [0.51, 0.78, 0.89], [6.45, 5.3, 3.25], [0.05, 6.9, 10.62], [9.01, 2.71, 5.25]], "Y": [[9.97, 0.56, 10.47], [9.65, 6.49, 3.11], [9.32, 9.92, 4.32], [7.09, 6.3, 10.61], [4.43, 3.2, 5.11], [6.3, 9.59, 6.04], [10.0, 4.05, 8.21], [3.82, 7.86, 0.45], [3.78, 10.46, 2.78], [2.51, 2.13, 8.38], [10.08, 6.97, 6.58], [3.22, 7.98, 6.09], [2.43, 2.38, 2.07], [0.91, 8.78, 3.17], [0.3, 10.67, 7.52], [0.46, 2.43, 5.49], [6.89, 6.19, 6.78], [5.22, 4.46, 1.65], [5.93, 7.4, 3.31], [6.04, 3.01, 8.27]]}}, "density": {"method": "The volume that VASP's r²SCAN+rVV10 gave after the learned potential's quench.", "known_error": "It was 4% from the measured density (root mean square) in 45 oxide glasses and dense films.", "g_per_cm3": 7.0}, "thermal_conductivity": {"method": "Calculated by the harmonic theory of Allen and Feldman, in r²SCAN+rVV10 without spin, by our plane-wave PAW DFT code. That relaxed the cell's atoms again at its volume, to 0.003 eV/Å, and found its force constants by perturbation theory, at 500 eV and Γ. They were interpolated to 4×4×4 wavevectors, with the long-ranged forces of the Born charges. A mode's diffusivity sums its couplings to the others by the heat flux, and we gave that sum's delta function a Gaussian's standard deviation of 1 meV, which is four spacings of the lower half of the modes. The modes have Bose–Einstein statistics, and the structure is frozen at every temperature. Anharmonicity, the long free paths of sound waves, any electrons' heat and a film's interfaces are left out.", "known_error": "It usually reads low, and it failed its check on films. For about 55 bulk oxide glasses at room temperature, it gave a median 0.8 of the measured value, and 0.65 to 1.1 for eight in ten. About a quarter of those were measured as diffusivities, which we multiplied by our own heat capacities. For 19 oxide and nitride films the median was 0.8 too, but that range was 0.5 to 1.6, and it predicted the changes between one laboratory's films no better than assuming none. In–Zn and In–Ga–Zn oxides read 0.45 to 0.75, and no oxide of Hf or Zr could be checked. Other temperatures are nearly unchecked, and the cold values can be much lower still, as Si₃N₄'s was at 100 K.", "at_300_k_w_per_m_k": 0.831, "along_x_y_and_z_at_300_k_w_per_m_k": [0.827, 0.84, 0.827], "by_temperature_w_per_m_k": {"100 K": 0.434, "150 K": 0.593, "200 K": 0.703, "250 K": 0.779, "300 K": 0.831, "400 K": 0.895, "500 K": 0.929, "600 K": 0.95}}, "dielectric_response": {"method": "Perturbation theory in r²SCAN+rVV10 by our DFT code, on a shifted 2×2×2 mesh, with the ions' part from the harmonic modes at Γ. One soft mode can dominate that part in a cell.", "known_error": "These weren't themselves checked against measurements. In 356 oxide cells both constants were a median 2% above those of a method in VASP, whose static constant erred by about 25% against measured oxides. That one was 1.6 to 1.8 times too high for five of nine films with much La or Zr, and only 0.4 to 0.6 of the four highest measured constants, those of Nb₂O₅, SrTa₂O₆, LaLuO₃ and a bismuth borate.", "electronic_dielectric_constant": 4.03, "static_dielectric_constant": 18.6, "mean_born_charges_e": {"Hf": 4.83, "O": -2.47, "Y": 3.79}}, "notes_on_the_results": {"remarks": ["1 of the 6 melts showed Bragg peaks at first, and ended amorphous only when cooled again, faster."]}, "run_times": ["r²SCAN+rVV10 relaxation, perturbation theory with a field and Allen–Feldman sums in our DFT code (101 atoms): 593 s on 16 vCPUs (AMD EPYC)."]}